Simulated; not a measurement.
{"material": "amorphous Zn₇₅Al₁₁Hf₉In₅ oxide", "family": "amorphous oxide semiconductors", "design": {"base": "Zn", "second": "In", "second_percent": 5, "third": "Al", "third_percent": 11, "fourth": "Hf", "fourth_percent": 9}, "nominal_atomic_percent": {"Al": 5.07, "Hf": 4.15, "In": 2.3, "O": 53.92, "Zn": 34.56}, "method": "One cell of this glass, which learned potentials quenched from the melt and DFT then relaxed. One cell's values scatter about the glass's. Springs kept the hot anions from pairing. So fast a quench leaves more disorder than a real glass has, and the composition may really crystallise or unmix. VASP then calculated the cells in r²SCAN+rVV10 at one k-point, without spin. A cell counts as relaxed if no force is over 0.15 eV/Å. A learned potential proposes how the ions follow a strain or a field, and directions in which it slides are pinned. That can leave one cell's modulus a fifth too high. The moduli are Voigt's averages, an upper bound. Neighbours are counted within 1.32 times the cation's usual distance to its three nearest anions, and their means are over the cations. The mean bond length averages each kind of bond's median. The formation energy is from the elements' crystals and molecules, whose runs had their own cutoff and k-meshes, with no correction. The electrons' responses are plain r²SCAN's. The spectrum is of independent electrons on a finer mesh, with the empty bands raised by HSE06's shift. Tauc's line is fitted where α is 30,000 to 200,000 per cm, and no gap is given where it ends well below the cells' lowest transitions. The index is at 633 nm, from ε∞ in a finite field, with that spectrum's dispersion.", "check_against_measurements": {"summary": "Against measurements on dense films and bulk glasses of oxides and oxynitrides, this method's mean error, and its root-mean-square error in a change, were: density 1% low and 5% (45 cases); Young's modulus 18% low and 21% (29 cases); index 1% high and 3% (34 cases); dielectric constant κ 3% low and 37% (76 cases); Tauc gap 13% low and 23% (31 cases, and 1 with no value). Over amorphous materials of all sorts, they were 1% high and 2% for 50 bond lengths, and 1% high and 13% for 53 coordination numbers. No formation energy or thermal conductivity was compared.", "properties": {"density": {"bar": "met", "least_change_taken_as_resolved": "12%"}, "Young's modulus": {"bar": "missed, with an error in a change of 21% (23% among films), against a bar of 11% and 64% for predicting no change", "least_change_taken_as_resolved": "26%"}, "refractive index": {"bar": "missed, with an error in a change of 4.1% among films, against a bar of 3.5% and 19% for predicting no change", "least_change_taken_as_resolved": "7%"}, "dielectric constant κ": {"bar": "missed, with an error in a change of 37% (45% among films), against a bar of 15% and 90% for predicting no change", "least_change_taken_as_resolved": "57%"}, "mean bond length": {"bar": "missed, with an error in a change of 2.7% among films, against a bar of 2% and 22% for predicting no change", "least_change_taken_as_resolved": "4%"}, "mean coordination number": {"bar": "missed, with an error in a change of 13% (15% among films), against a bar of 10% and 69% for predicting no change", "least_change_taken_as_resolved": "17%"}}}, "atoms_in_the_cell": {"Al": 5, "Hf": 4, "In": 3, "O": 55, "Zn": 35}, "density_g_per_cm3": 5.938, "youngs_modulus_gpa": 106.121, "mean_coordination": 4.511, "mean_bond_length_angstrom": 2.002, "formation_energy_ev_per_atom": -2.03, "bulk_modulus_gpa": 119.589, "shear_modulus_gpa": 39.243, "failures": [], "structure_from_the_learned_potential": {"cubic_cell_side_angstrom": 10.691, "positions_angstrom": {"Al": [[4.734, 2.039, 4.572], [8.882, 6.058, 10.502], [1.673, 3.212, 0.292], [2.576, 0.433, 6.126], [0.927, 3.222, 3.046]], "Hf": [[10.11, 0.173, 7.778], [2.942, 4.976, 5.508], [10.457, 5.344, 4.708], [7.308, 0.824, 9.731]], "In": [[7.047, 10.418, 6.644], [7.138, 7.202, 5.954], [9.65, 1.097, 1.658]], "O": [[2.739, 9.419, 6.696], [6.057, 10.42, 2.737], [9.862, 4.363, 6.386], [3.426, 5.541, 3.424], [6.907, 5.309, 6.846], [7.467, 3.584, 4.044], [4.716, 6.747, 9.273], [6.36, 6.394, 4.142], [5.293, 4.562, 0.741], [8.305, 5.539, 1.4], [0.035, 2.693, 0.614], [9.832, 7.592, 10.642], [4.804, 3.631, 8.424], [8.869, 0.768, 3.626], [2.004, 4.173, 7.153], [3.689, 8.377, 4.196], [4.802, 2.426, 2.891], [6.061, 0.631, 8.199], [0.748, 1.499, 3.029], [7.454, 6.762, 9.729], [0.982, 9.926, 9.012], [5.635, 1.499, 0.082], [1.448, 6.933, 8.521], [2.104, 3.885, 1.861], [7.92, 2.174, 1.266], [6.088, 1.402, 5.546], [2.457, 1.739, 10.389], [5.206, 7.6, 1.491], [9.341, 0.722, 10.045], [0.516, 9.399, 3.931], [6.811, 9.579, 10.367], [8.294, 8.462, 2.349], [1.368, 6.5, 5.503], [1.423, 3.877, 4.6], [8.352, 9.926, 8.306], [3.27, 10.202, 1.792], [0.125, 2.07, 8.381], [3.512, 0.758, 4.699], [2.199, 7.219, 0.555], [3.988, 9.593, 9.884], [10.45, 9.117, 6.723], [5.872, 8.561, 7.079], [10.088, 4.093, 3.157], [0.897, 0.965, 6.113], [9.628, 4.932, 9.315], [7.638, 2.906, 9.071], [4.484, 3.598, 5.399], [0.488, 6.8, 2.949], [8.833, 1.043, 6.396], [4.176, 6.285, 6.361], [0.183, 10.084, 1.186], [7.818, 9.077, 5.261], [3.279, 1.289, 7.519], [9.008, 6.737, 4.807], [2.049, 4.429, 9.805]], "Zn": [[10.224, 8.268, 1.876], [5.188, 5.478, 7.87], [2.94, 6.195, 9.676], [1.288, 8.015, 6.971], [2.889, 3.01, 8.523], [9.569, 2.876, 9.71], [0.692, 5.133, 8.409], [7.938, 6.634, 2.96], [10.531, 0.523, 4.596], [3.594, 8.514, 0.8], [4.16, 8.2, 6.148], [8.362, 4.353, 7.764], [8.017, 2.07, 4.978], [5.466, 8.62, 9.04], [4.198, 4.107, 2.22], [1.951, 5.943, 2.012], [0.867, 8.159, 9.955], [6.24, 1.586, 1.995], [5.878, 3.382, 10.066], [1.553, 10.472, 2.524], [2.881, 10.276, 8.541], [1.778, 7.892, 4.07], [4.733, 6.973, 3.275], [9.764, 8.572, 5.04], [5.192, 2.086, 7.317], [0.764, 0.641, 10.332], [8.299, 3.826, 2.295], [7.738, 9.929, 3.552], [3.958, 0.621, 0.287], [4.288, 10.09, 3.457], [8.354, 8.54, 9.648], [0.524, 2.896, 6.639], [5.906, 6.263, 0.151], [6.565, 8.968, 1.447], [6.221, 4.585, 5.035]]}}, "structure_relaxed_by_dft": {"cubic_cell_side_angstrom": 10.684, "positions_angstrom": {"Al": [[4.716, 2.033, 4.565], [8.876, 6.058, 10.486], [1.674, 3.221, 0.294], [2.566, 0.434, 6.123], [0.915, 3.214, 3.045]], "Hf": [[10.113, 0.165, 7.771], [2.95, 4.979, 5.5], [10.463, 5.347, 4.704], [7.301, 0.84, 9.744]], "In": [[7.039, 10.418, 6.641], [7.128, 7.195, 5.952], [9.655, 1.071, 1.648]], "O": [[2.735, 9.421, 6.691], [6.056, 10.42, 2.745], [9.875, 4.372, 6.405], [3.42, 5.538, 3.433], [6.909, 5.298, 6.829], [7.387, 3.523, 3.981], [4.709, 6.743, 9.27], [6.358, 6.391, 4.141], [5.316, 4.561, 0.767], [8.304, 5.533, 1.388], [0.04, 2.685, 0.627], [9.823, 7.588, 10.64], [4.799, 3.632, 8.428], [8.876, 0.769, 3.611], [2.01, 4.172, 7.142], [3.683, 8.375, 4.193], [4.753, 2.404, 2.879], [6.065, 0.652, 8.205], [0.757, 1.489, 3.032], [7.454, 6.755, 9.699], [0.982, 9.929, 8.997], [5.635, 1.508, 0.094], [1.444, 6.933, 8.524], [2.091, 3.891, 1.867], [7.923, 2.135, 1.234], [6.068, 1.383, 5.533], [2.474, 1.758, 10.389], [5.206, 7.592, 1.489], [9.341, 0.711, 10.03], [0.509, 9.386, 3.917], [6.812, 9.577, 10.356], [8.289, 8.46, 2.349], [1.379, 6.498, 5.509], [1.427, 3.886, 4.59], [8.349, 9.922, 8.288], [3.283, 10.191, 1.795], [0.16, 2.056, 8.406], [3.489, 0.76, 4.691], [2.187, 7.213, 0.57], [3.989, 9.588, 9.878], [10.436, 9.106, 6.717], [5.873, 8.561, 7.072], [10.055, 4.063, 3.181], [0.884, 0.957, 6.124], [9.627, 4.928, 9.315], [7.641, 2.912, 9.065], [4.475, 3.582, 5.407], [0.473, 6.773, 2.967], [8.831, 1.061, 6.391], [4.192, 6.286, 6.354], [0.203, 10.071, 1.169], [7.816, 9.07, 5.261], [3.273, 1.291, 7.509], [8.994, 6.717, 4.818], [2.04, 4.437, 9.802]], "Zn": [[10.223, 8.264, 1.881], [5.194, 5.473, 7.869], [2.932, 6.195, 9.669], [1.288, 8.008, 6.969], [2.883, 3.005, 8.525], [9.566, 2.885, 9.711], [0.682, 5.134, 8.378], [7.925, 6.63, 2.949], [10.528, 0.52, 4.594], [3.59, 8.507, 0.799], [4.154, 8.205, 6.147], [8.354, 4.345, 7.758], [8.013, 2.062, 4.959], [5.47, 8.611, 9.037], [4.185, 4.106, 2.223], [1.939, 5.932, 2.015], [0.866, 8.171, 9.957], [6.242, 1.61, 2.016], [5.87, 3.385, 10.066], [1.572, 10.469, 2.517], [2.886, 10.279, 8.541], [1.782, 7.887, 4.068], [4.733, 6.972, 3.273], [9.748, 8.555, 5.03], [5.19, 2.1, 7.306], [0.771, 0.676, 10.296], [8.282, 3.811, 2.264], [7.737, 9.924, 3.555], [3.965, 0.625, 0.299], [4.292, 10.089, 3.469], [8.361, 8.545, 9.637], [0.535, 2.889, 6.65], [5.903, 6.263, 0.15], [6.548, 8.977, 1.444], [6.211, 4.572, 5.015]]}}, "run_times": ["melt and quench on the learned potential PET-MAD-S 1.6 (with VASP's single points, to correct its pressure), 6 runs (100 to 102 atoms): 1,753 to 4,177 s each on 16 vCPUs (AMD EPYC, Intel Xeon).", "r²SCAN+rVV10 relaxation in VASP, 6 runs (100 to 102 atoms): 816 to 5,909 s each on 16 vCPUs (AMD EPYC).", "r²SCAN response to a field in VASP, 4 runs (100 to 102 atoms): 1,626 to 3,275 s each on 16 vCPUs (AMD EPYC).", "r²SCAN+rVV10 force constants in VASP, 4 runs (100 to 102 atoms): 1,422 to 2,838 s each on 16 vCPUs (AMD EPYC, Intel Xeon).", "r²SCAN+rVV10 elastic constants in VASP, 6 runs (100 to 102 atoms): 2,760 to 4,492 s each on 16 vCPUs (AMD EPYC, Intel Xeon).", "HSE06 levels in VASP, 4 runs (100 to 102 atoms): 181 to 861 s each on 16 vCPUs (AMD EPYC).", "r²SCAN optical spectrum in VASP, 4 runs (100 to 102 atoms): 1,475 to 2,369 s each on 16 vCPUs (AMD EPYC)."]}